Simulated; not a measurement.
{"formula": "Zr5C4", "space_group": "R-3m", "property": "vacancy", "of": {"defect": "Zr vacancy", "site": ["Zr", "6c", 0, 0, 0.2028], "charge": 0}, "method": {"name": "r²SCAN supercell, relaxed in a fixed cell", "program": "dft", "known_error": "In 25 pure metals the vacancy's energy was 0.3 eV from the measured one on average and up to 1.1 eV off; no alloy or metallic compound was checked, and of magnetic compounds only two oxides, whose O vacancies were 0.3 and 0.9 eV too high."}, "notes": ["It is in a ferromagnetic supercell of 81 atoms that repeats every 10.0 Å.", "In the compound the chemical potential of Zr is at most its element's, and wherever it is lower, the vacancy costs less by as much.", "An element's sites are numbered in the order in which the structure lists them."], "caution": "The crystal's structure or ground state is in some doubt; see the notes after the results.", "structure": {"cell": {"a": 3.348, "c": 40.501}, "sites": [["Zr", "3a", 0, 0, 0], ["Zr", "6c", 0, 0, 0.2028], ["Zr", "6c", 0, 0, 0.3986], ["C", "6c", 0, 0, 0.1021], ["C", "6c", 0, 0, 0.2995]], "relaxed_in": "r²SCAN", "starting_structure": "a calculated one, made by putting other elements into a structure from the Materials Project or the Crystallography Open Database and relaxing it with the learned potential PET-OMat"}, "values": {"formation_energy_with_its_atom_put_in_its_element_eV": 3.85, "the_same_with_no_atom_moved_eV": 4.36, "element_as": "ω-Zr (space group P6/mmm, lower in r²SCAN than its usual form)", "change_of_net_moment_muB": -1.6}, "ground_state": {"method": "r²SCAN", "program": "dft", "energy_above_hull_meV_per_atom": 51, "magnetic_order": "ferromagnetic", "kind_of_order_is_decided_in_this_method": false}, "notes_on_the_results": {"notes": ["Of the sites that DFT relaxed, the cheapest is Zr2.", "Relaxing moves the nearest atoms: 3 C by 0.11 Å outwards.", "A learned potential (PET-OMat) gave DFT its first guesses, and found no other low minimum by pushing the atoms around this vacancy. Four further starting structures for DFT had two opposite C inside the vacancy as a dimer, which published calculations find lowest in rock-salt carbides of Ti, Zr, Hf and V, though not of Nb or Ta (Smirnova et al., arXiv:2310.04841). Those gave no lower form. Also relaxed: Zr3 from its first guess, 3.40 eV higher (its largest move is C's 0.19 Å); Zr1 from its first guess, 5.02 eV higher (its largest move is C's 0.12 Å); Zr1 from a starting structure with a dimer, 5.95 eV higher (its largest move is C's 2.50 Å and its shortest new contact is C–C at 1.52 Å); Zr1 from a starting structure with a dimer, 6.18 eV higher; Zr3 from a starting structure with a dimer, 6.74 eV higher; Zr3 from a starting structure with a dimer, 6.96 eV higher. That comparison is only on the relaxation's coarser k-points.", "The remaining notes are on the crystal's structure and ground state.", "The magnetic order is undecided, since the lowest states are too close to rank with confidence. DFT often gives a metal weak moments that the real one lacks, so this one's may not be real."]}, "run_times": {"this_property": ["The learned potential PET-OMat, relaxations of a supercell with a vacancy (80 atoms, 3 defect positions): 50 s on 16 vCPUs (AMD EPYC).", "r²SCAN relaxation in a fixed cell, 11 runs (18 k-points, spin-polarised): from 3.0 min (80 atoms, 5 steps) to 8.1 min (80 atoms, 8 steps) on 16 vCPUs (AMD EPYC), summing to 52 min.", "r²SCAN single point, 5 runs (spin-polarised): from 13 s (9 atoms, 1,323 k-points) to 10 min (80 atoms, 147 k-points) on 16 vCPUs (AMD EPYC), summing to 17 min.", "r²SCAN single point (9 atoms, 162 k-points, spin-polarised): 21 s on 4 vCPUs (AMD EPYC).", "Together these used 19 vCPU-hours.", "Its runs, timed or not, include those on the perfect crystal, but not any shared ones behind its element's energy."]}}